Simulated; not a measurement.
{"formula": "C13H8N2O5", "space_group": "Fdd2", "property": "orbital make-up of the electronic states", "method": {"name": "r²SCAN+rVV10, with Löwdin's projections of the states", "program": "our DFT code", "known_error": "In our tests on 61 crystals, our DFT code and VASP agreed within 0.05 eV on a centre and 1 point on a share nine times in ten, but another choice of orbitals often changes a share by 10 to 60% of itself, and typically moves a centre by 0.1 eV, or by 0.3 for an early metal's d and 0.7 for a metal's p."}, "notes": ["Our DFT code projects the states on free atoms' orbitals, made orthogonal by Löwdin's method, and our own script averages over energy, so counts and shares are approximate.", "A shell's centre is the mean energy of the middle 80% of its filled states, over all its element's atoms, and its marks are the means around their 10% and 90% points. Its count includes its share of the bonds, so a formally empty shell has one too.", "What a shell has below the lowest energy that is counted, as in the 2s bands of N, O and F, is left out, so its count can be short.", "Energies are from the valence-band top, and states are counted down to −12 eV. A shell may have gaps between its marks, so its centre is a mean and needn't be a level. Weight in a distant band can pull a mark far out, and the centre too.", "The shares of the highest filled and the lowest empty state are means over any states that are degenerate with them. Those within 0.3 eV can differ, since a flatter band nearby can outweigh that state.", "The rest of the states lies in shells that aren't named, such as most elements' outer s, or in no orbital, as between the atoms.", "The remaining notes are on the crystal's structure and ground state.", "In a crystal of molecules, the gap in r²SCAN+rVV10 was typically 35 to 45% narrower than by G₀W₀ in our tests."], "values": {"filled_shells": {"C 2p": {"electrons_per_atom": 2.8, "centre_eV": -4.34, "lower_mark_eV": -9.2, "upper_mark_eV": -0.6}, "H 1s": {"electrons_per_atom": 0.7, "centre_eV": -5.27, "lower_mark_eV": -9.4, "upper_mark_eV": -2.5}, "O 2p": {"electrons_per_atom": 4.4, "centre_eV": -3.02, "lower_mark_eV": -7.7, "upper_mark_eV": -0.5}, "N 2p": {"electrons_per_atom": 1.9, "centre_eV": -7.47, "lower_mark_eV": -8.8, "upper_mark_eV": -6.0}}, "shares_within_0.3_eV_of_the_valence_band_top_percent": {"O 2p": 65, "C 2p": 30, "H 1s": 1, "the rest": 4}, "shares_within_0.3_eV_of_the_conduction_band_bottom_percent": {"C 2p": 41, "O 2p": 39, "N 2p": 17, "the rest": 3}, "shares_of_the_highest_filled_state_percent": {"O 2p": 60, "C 2p": 35, "H 1s": 1, "the rest": 3}, "shares_of_the_lowest_empty_state_percent": {"O 2p": 40, "C 2p": 39, "N 2p": 18, "the rest": 2}}, "structure": {"cell": {"a": 12.626, "b": 30.097, "c": 6.008}, "sites": [["C", "8a", 0, 0, 0], ["C", "16b", -0.0038, 0.1833, 0.5656], ["C", "16b", 0.0287, 0.1694, 0.3557], ["C", "16b", 0.0471, 0.2167, 0.6827], ["C", "16b", 0.0841, 0.4753, 0.6218], ["C", "16b", 0.118, 0.4881, 0.8337], ["C", "16b", 0.1144, 0.1906, 0.26], ["H", "16b", -0.0116, 0.1425, 0.2713], ["H", "16b", 0.0204, 0.2258, 0.8472], ["H", "16b", 0.0806, 0.0154, 0.4202], ["H", "16b", 0.1079, 0.4307, 0.3467], ["O", "8a", 0, 0, 0.7961], ["O", "16b", 0.1144, 0.3297, 0.365], ["O", "16b", 0.1052, 0.1155, 0.8094], ["N", "16b", 0.0938, 0.3389, 0.1709]], "relaxed_in": "r²SCAN+rVV10", "starting_structure": "a measured one from the Crystallography Open Database"}, "ground_state": {"method": "r²SCAN+rVV10", "program": "our DFT code", "energy_above_hull_meV_per_atom": 473, "magnetic_order": "none"}, "notes_on_the_results": {"notes": ["The remaining notes are on the crystal's structure and ground state.", "Its volume ends 6% smaller than in the measured structure from which it began. The calculation leaves out thermal and zero-point expansion."]}, "run_times": {"this_property": ["Our DFT code, r²SCAN+rVV10 single point with density of states (56 atoms, 5×5×5 k-mesh, 11×11×11 k-mesh for the density of states): 10 min on 16 vCPUs (Intel Xeon)."]}}